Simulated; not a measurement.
{"film": "amorphous In–Ga–Zn oxide (In:Ga:Zn = 3:2:1)", "defect": "an oxygen vacancy", "method": "Plane-wave PAW DFT in VASP 6.6.1, with the potentials In_d, Ga_d_GW, Zn, O and H, at 450 eV, in a periodic amorphous cell of about 72 metal atoms, made self-consistent at the one k-point (¼, ¼, ¼). Each run begins with a rough one in PBEsol, which in a charged cell gives a BRMIX warning, as it starts from neutral atoms. Every run is a single point at a structure that r²SCAN relaxed in our DFT code, in a cell that a learned potential had quenched. A defect's structure is a minimum from a search about one site. It needn't be the lowest there, nor its charge the stable one. The cell has one defect for about 100 O, and a uniform background cancels any charge. Its O are matched to the perfect film's by the least movement, which also names any vacant site, and a distance from the defect is from the nearest of that site and its H. r²SCAN and LAK are meta-GGAs, and HSE06 is a screened hybrid. A shift is a core electron's binding energy, as XPS sees it, less its element's mean in the perfect cell. An initial-state shift has no hole, and is that of the depth of r²SCAN's 1s level, for the metals too. A shift with the hole comes from the cost in total energy of taking an electron from one atom's O 1s, In 3d, Ga 2p or Zn 2p shell and out of the cell, while the valence electrons relax, without spin, and the atoms and the other core electrons are held. That cost less the 1s level's depth is set against its mean over eight O, or two atoms of that metal, drawn at random from the perfect cell, and the difference is added to the initial-state shift. A defect's cell is aligned with the perfect one on the levels of the half of the atoms that lie furthest from the defect. The atoms described are any hydroxyl's O, the nearest metal to any H on metal and, where electrons are trapped, the nearby metal or pair of metals whose spheres gain most s electrons in r²SCAN. Beside an H, those must also match the metals that hold the electrons in our DFT code. If that leaves no O or no metal, the most changed one is added, which is that within 4 Å whose 1s level the defect moves most, up or down. In, Ga and Zn count as bonded to O within 2.65, 2.35 and 2.5 Å, and to H within 2.45, 2.2 and 2.25, and H to O within 1.3.", "film's_making": "The film is modelled by 8 cubic, periodic and stoichiometric cells of 174 atoms, with no surface and no hydrogen of their own. A learned potential cooled each from a melt, at 10 K/ps from 1,900 to 700 K, at no pressure. r²SCAN relaxed the cells to zero pressure, though a cube keeps a shear stress of about 1 GPa, and aged them: it put a vacancy (neutral, and +2) or a proton at each O, or a hydride beside each metal atom, relaxed, undid that and relaxed again, and kept any form that was over 0.04 eV lower with no O–O or metal–metal bond. A wider search can still find lower ones. A sputtered or ALD film isn't made so, and its structure may differ.", "known_errors": "An initial-state shift can have the wrong sign beside a defect: in our first 450 or so defects, r²SCAN's hole added 0.4 to 1.0 eV at a hydroxyl, and took 0.3 to 1.0 eV from a metal with trapped electrons, 0.2 ± 0.1 from a hydride's metal and 0.1 ± 0.2 from an O beside a vacancy. Beside a charged defect that was alone, with no free carriers, the shifts would be roughly 0.2 eV higher for each positive charge and lower for each negative one, which can be 100% of them, and that isn't added. The few drawn atoms leave the zero of the shifts with a hole unsure by about 0.04 eV, or 8% of a shift of 0.5 eV. In five defects' cells, a cutoff of 600 eV or four k-points moved r²SCAN's shifts by at most 0.01 eV, or 2% of their mean size. Between gases, such shifts were within about 5% of those of PySCF with all electrons, though each metal had only two or three gases. No larger cell was tried, and no second code has repeated a film.", "lab_check": "Against hydroxyls' measured O 1s shifts in eight crystalline hydroxides and oxyhydroxides, r²SCAN's were 14% (0.16 eV) off on average, mostly too small, which passes our bar of 25%. LAK's and HSE06's were 12% off. In amorphous InGaZnO₄, ZnGa₂O₄ and ZnAl₂O₄, seven separations of O 1s from a metal's line, less the same in that metal's own oxide, were 92% (0.23 eV) off in r²SCAN, which misses that bar, though the sources themselves scatter by 0.1 to 0.3 eV. The shifts of metal–metal bonds in GaSe and InSe had the right sign and were 33% too small, but are too few for a test. No shift at a vacancy or a hydride was checked.", "series": "XPS shifts: oxygen vacancies in amorphous In–Ga–Zn oxide (In:Ga:Zn = 3:2:1)", "cell": {"name": "cell 8, site 85", "atoms_with_no_defect": "In36 Ga24 Zn12 O102", "side_Å": 13.08, "film's_density_g/cm³": 6.15}, "charge": "0", "metals_about_the_vacant_site_in_the_perfect_film": "In4", "atoms_within_4_Å_of_the_defect_or_described_below,_by_their_numbers_in_this_cell,_xyz_in_Å": "the vacant site: 0.00 0.00 0.00; In 34: 0.56 1.38 0.75; In 1: 1.46 -1.45 -0.26; In 3: -0.33 0.78 -1.97; In 20: -1.86 -1.15 0.59; O 101: -2.29 0.69 -0.68; O 124: -0.45 -2.43 -0.31; O 152: 1.81 0.25 -1.89; O 161: 1.35 -1.79 1.94; O 138: -0.60 -1.16 -2.77; O 94: 0.95 1.02 2.75; O 76: -1.08 2.72 1.25; O 97: -2.39 0.27 2.10; O 99: 3.20 -0.48 0.47; Ga 51: -2.65 1.73 0.87; O 156: 0.10 2.96 -1.51; O 146: 2.37 2.45 0.36; In 28: 3.62 1.12 -0.85; O 111: 1.89 -2.92 -1.77; In 29: 2.53 -0.31 3.04; O 134: -3.51 -1.83 -0.47", "about_this_form": ["In r²SCAN this form's highest filled level lies 0.3 to 0.7 eV under the conduction edge. "], "atoms": [{"line": "O 1s of atom 101", "is": "the most changed O within 4 Å", "neighbours_(and_how_many_O_each_metal_has)": "Ga at 1.90 Å (4 O), In at 2.28 Å (5 O), In at 2.34 Å (6 O), In at 2.35 Å (5 O)", "from_the_defect_Å": 2.48, "in_the_perfect_film": "Ga at 1.86 Å (4 O), In at 2.19 Å (6 O), In at 2.36 Å (6 O), In at 2.54 Å (6 O)", "moved_from_there_Å": 0.2, "initial-state_shift_in_r²SCAN_eV": 0.16, "of_which_the_change_from_the_perfect_film_eV": 0.6, "shift_with_the_hole_eV": {"r²SCAN": -0.24, "LAK": -0.25, "HSE06": -0.28}}, {"line": "In 3d of atom 34", "is": "a metal with a share of the trapped electrons", "neighbours": "O at 2.08, 2.13 and 2.18 Å; nearest metal In at 2.92 Å", "from_the_defect_Å": 1.67, "in_the_perfect_film": "O at 2.05, 2.08, 2.10, 2.11 and 2.26 Å; nearest metal In at 3.12 Å", "moved_from_there_Å": 0.5, "s_electrons_gained_in_r²SCAN": 0.16, "initial-state_shift_in_r²SCAN_eV": 0.33, "of_which_the_change_from_the_perfect_film_eV": 0.47, "shift_with_the_hole_eV": {"r²SCAN": -0.34, "LAK": -0.35, "HSE06": -0.38}}], "other_atoms_within_4_Å": {"columns": "the atom (and its neighbours), its distance from the defect in Å, its initial-state shift in r²SCAN, and the change in that from the perfect film, in eV", "rows": ["In 1 (5 O, was 6 O) 2.07 0.46 0.44", "In 3 (5 O, was 6 O) 2.14 0.26 0.65", "In 20 (5 O, was 6 O) 2.26 0.51 0.41", "O 124 (In3Zn) 2.49 0.31 0.51", "O 152 (In4) 2.63 0.02 0.45", "O 161 (In2Ga) 2.97 -0.45 0.07", "O 138 (In2Ga) 3.06 -0.49 0.06", "O 94 (In3) 3.08 -0.20 0.16", "O 76 (InGa2) 3.18 0.44 -0.06", "O 97 (InGaZn) 3.19 0.60 0.25", "O 99 (In2Ga, was In3Ga) 3.27 0.29 -0.01", "Ga 51 (4 O) 3.28 0.31 0.17", "O 156 (In2Zn, was In3) 3.32 -0.10 0.30", "O 146 (In3Zn) 3.43 0.20 -0.06", "In 28 (5 O) 3.88 -0.18 0.07", "O 111 (In4) 3.90 0.07 0.07", "In 29 (5 O, was 6 O) 3.96 -0.13 0.07", "O 134 (In3Zn) 3.99 -0.22 0.03"]}, "initial-state_shifts_in_r²SCAN_of_the_cell's_101_O": {"mean_change_from_the_perfect_film_of_the_13_within_4_Å_eV": 0.18, "greatest_eV": {"here": 1.25, "at_the_same_sites_in_the_perfect_film": 1.36}, "number_over_+0.8_eV": {"here": 2, "at_the_same_sites_in_the_perfect_film": 2}}, "mean_seconds_for_one_hole_on_16_vCPUs,_with_the_last_two_starting_from_r²SCAN's_orbitals": {"the start in PBEsol": 276, "r²SCAN": 443, "LAK": 591, "HSE06": 3414}, "run_times": ["r²SCAN ground state, with core levels and field gradients, in VASP, 2 runs (173 to 174 atoms): 626 to 703 s each on 16 vCPUs (Intel Xeon).", "single points with a core hole in r²SCAN, then LAK, then HSE06, in VASP, 2 runs (173 atoms): 4,373 to 5,076 s each on 16 vCPUs (AMD EPYC, Intel Xeon).", "LAK ground state, with core levels and field gradients, in VASP (173 atoms): 541 s on 16 vCPUs (AMD EPYC).", "HSE06 ground state, with core levels and field gradients, in VASP (173 atoms): 3,340 s on 16 vCPUs (AMD EPYC)."]}